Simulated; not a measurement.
{"formula": "Pd2Zn5", "space_group": "C2/c", "property": "orbital make-up of the electronic states", "method": {"name": "r²SCAN, with Löwdin's projections of the states", "program": "our DFT code", "known_error": "In our tests on 61 crystals, our DFT code and VASP agreed within 0.05 eV on a centre and 1 point on a share nine times in ten, but another choice of orbitals often changes a share by 10 to 60% of itself, and typically moves a centre by 0.1 eV, or by 0.3 for an early metal's d and 0.7 for a metal's p."}, "notes": ["Our DFT code projects the states on free atoms' orbitals, made orthogonal by Löwdin's method, and our own script averages over energy, so counts and shares are approximate.", "A shell's centre is the mean energy of the middle 80% of its filled states, over all its element's atoms, and its marks are the means around their 10% and 90% points. Its count includes its share of the bonds, so a formally empty shell has one too.", "In our tests against measurement (in arXiv:1505.05245 and arXiv:2007.11150), r²SCAN put the d states of Zn and Cd 1.6 to 3.2 eV too high.", "Energies are from the Fermi level, and states are counted down to −12 eV, or −17 for Zn 3d. A shell may have gaps between its marks, so its centre is a mean and needn't be a level. Weight in a distant band can pull a mark far out, and the centre too.", "Densities of states are of both spins, and are converged to about 5%, except beside narrow peaks and in dips. Those at the Fermi level are averaged over about 0.1 eV, so beside a steep edge they take in its tail."], "caution": "Some of these results are doubtful; see the notes after them.", "values": {"filled_shells": {"Pd 4d": {"electrons_per_atom": 9.6, "centre_eV": -3.43, "lower_mark_eV": -5.5, "upper_mark_eV": -2.1}, "Zn 3d": {"electrons_per_atom": 10.0, "centre_eV": -7.68, "lower_mark_eV": -8.3, "upper_mark_eV": -7.1}}, "states_at_the_fermi_level_per_eV_per_atom": 0.28, "mean_states_per_eV_per_atom_in_ranges_from_the_fermi_level": {"−1.5 to 0 eV": 0.31, "−0.3 to 0 eV": 0.28, "0 to 0.3 eV": 0.27, "0 to 1.5 eV": 0.25}, "shares_at_the_fermi_level_percent": {"Pd 4d": 17, "Zn 3d": 2, "the rest": 81}, "states_at_the_fermi_level_per_eV_per_atom_of_its_element": {"Pd 4d": 0.17, "Zn 3d": 0.007}}, "structure": {"cell": {"a": 12.209, "b": 4.647, "c": 6.942, "beta": 94.02}, "sites": [["Pd", "8f", 0.0798, 0.1776, 0.1069], ["Zn", "4e", 0, 0.6867, 0.25], ["Zn", "8f", 0.1354, 0.3252, 0.4615], ["Zn", "8f", 0.2152, 0.1574, 0.8243]], "relaxed_in": "r²SCAN", "starting_structure": "a calculated one from the Alexandria database"}, "ground_state": {"method": "r²SCAN", "program": "our DFT code", "energy_above_hull_meV_per_atom": 33, "magnetic_order": "none"}, "notes_on_the_results": {"notes": ["Within 1.5 eV of the Fermi level the density of states, per eV and atom and averaged over about 0.1 eV, is highest (0.35) at −1.35 eV. Within 1.5 eV of the Fermi level it is lowest (0.19) at the upper end of that range.", "The rest of the states lies in shells that aren't named, such as most elements' outer s, or in no orbital, as between the atoms. At the Fermi level it is so large that the named shells are a poor description. Most metals' empty p shells aren't projected on, so their neighbours' counts and shares take in part of that weight.", "The remaining notes are on the crystal's structure and ground state.", "Learned potentials relaxed some other structures of this formula and put them higher, and DFT didn't calculate them, so one may still be lower."]}, "run_times": {"this_property": ["Our DFT code, r²SCAN single point with density of states (14 atoms, 320 k-points, 2,250-point k-mesh for the density of states): 63 s on 16 vCPUs (AMD EPYC)."]}}